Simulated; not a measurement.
{"formula": "Nd2(HPO3)3·H2O", "space_group": "P2_1/c", "property": "effective masses", "method": {"name": "r²SCAN without spin–orbit coupling or phonons, as the bare bands' conductivity masses, averaged over each edge's carriers at 300 K", "program": "Our DFT code and BoltzTraP2 26.3.1"}, "notes": ["A carrier's mass is the harmonic mean over directions.", "The distance to the next band is the least at one k-point, among the states within 0.1 eV of the edge.", "A density-of-states mass gives the effective density of states at 300 K, and can lie under the conductivity mass where a band isn't parabolic.", "Real 4f levels, which are left out, can lie within the gap, and then take the place of a band edge.", "Values are capped at 50 mₑ. A heavier mass is only rough, and the interpolation's noise can make it far too light.", "Coordinates of k are in the reciprocal axes of the conventional cell.", "The remaining notes are on the crystal's structure and ground state.", "Nd is calculated as trivalent, with its 4f electrons held in the core, so their moment and levels are left out. Its PAW file is pslibrary's, regenerated with an added f projector that was set by agreement with VASP.", "The gap in r²SCAN is usually too narrow, but the 4f levels that are left out, above all Pr's and Tb's, can really lie inside a wide gap, and make the real one narrower still."], "caution": "Some of these results are doubtful; see the notes after them.", "structure": {"cell": {"a": 9.568, "b": 8.003, "c": 13.513, "beta": 113.49}, "sites": [["Nd", "4e", 0.0906, 0.2119, 0.4622], ["Nd", "4e", 0.3162, 0.0799, 0.2675], ["H", "4e", 0.146, 0.7443, 0.3338], ["H", "4e", 0.2784, 0.0726, 0.8305], ["H", "4e", 0.3054, 0.729, 0.5207], ["H", "4e", 0.3613, 0.0319, 0.7517], ["H", "4e", 0.4983, 0.108, 0.0207], ["P", "4e", 0.045, 0.6156, 0.329], ["P", "4e", 0.268, 0.6957, 0.1003], ["P", "4e", 0.4449, 0.2502, 0.5547], ["O", "4e", 0.0574, 0.1702, 0.1141], ["O", "4e", 0.0614, 0.0878, 0.2902], ["O", "4e", 0.1395, 0.038, 0.8807], ["O", "4e", 0.1438, 0.5635, 0.045], ["O", "4e", 0.1918, 0.6707, 0.6437], ["O", "4e", 0.3352, 0.1896, 0.1057], ["O", "4e", 0.3453, 0.1181, 0.7978], ["O", "4e", 0.3424, 0.1543, 0.4528], ["O", "4e", 0.4129, 0.6185, 0.1815], ["O", "4e", 0.417, 0.6584, 0.8695]], "relaxed_in": "r²SCAN", "starting_structure": "a calculated one from the Materials Project"}, "values": {"electron_mass_mₑ": 8.5, "electron_masses_by_direction_mₑ": {"at 24° from the normal to the bc plane": 4.4, "along b": 9.8, "at 3° from [10−1]": 47}, "electron_density_of_states_mass_mₑ": 8.5, "effective_density_of_conduction_states_at_300_K_per_cm3": 6.2e+20, "conduction_bottom_at": "zone-boundary point k = (0.5, 0, 0)", "distance_to_the_next_conduction_band_eV": 0.0, "hole_mass_mₑ": 25, "hole_masses_by_direction_mₑ": {"at 8° from a": 18, "along b": 20, "at 8° from the normal to the ab plane": "over 50"}, "hole_density_of_states_mass_mₑ": 16, "effective_density_of_valence_states_at_300_K_per_cm3": 1.6e+21, "valence_top_at": "near k = (0.5, 0.39, 0)", "distance_to_the_next_valence_band_eV": 0.0}, "ground_state": {"method": "r²SCAN", "program": "our DFT code", "energy_above_hull_meV_per_atom": 27, "magnetic_order_without_4f_moments": "none"}, "notes_on_the_results": {"notes": ["Holes, whose edge lies at a point near k = (0.5, 0.39, 0): 18.5 mₑ at 8° from a, 20.3 along b and 63 at 8° from the normal to the ab plane, with a harmonic mean of 25.2. Their density-of-states mass, with all bands and valleys, is 16.1 mₑ. At the edge's own wavevector, the next band lies 0.01 eV lower. Among the states within 0.1 eV of the edge, that vertical distance falls to zero."], "on_the_method": {"known_error": "We have no test on bands as narrow as its electrons' and holes', whose masses depend strongly on the functional, and whose real carriers often hop as small polarons."}}, "run_times": {"this_property": ["Our DFT code, r²SCAN single point with band energies, 7 runs (80 atoms, 12 k-points): from 10 s (bands at 5 k-points) to 1.9 min (bands at 320 k-points) on 16 vCPUs, summing to 7.7 min.", "BoltzTraP2, band interpolation and Boltzmann transport (80 atoms, 22 bands, 318 irreducible k-points): 11 s on 4 vCPUs (Intel Xeon).", "Together these used 2.1 vCPU-hours."]}}